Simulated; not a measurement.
{"step": "Ni(CH2CHCH2)(Cp)* → Ni(CH2CHCH2)* + (Cp)*", "covered_by": "N(CH3)2*, 3 in the cell, or 2.9 a nm²", "abbreviations": {"Cp": "cyclopentadienyl, C5H5"}, "face": "δ-Ni₂Si(100)", "about": "Part of a network of reactions for the thermal atomic layer deposition of Ni2Si on itself. The slab was cut from the crystal at rev-vdW-DF2's lattice (a = 5.016, b = 3.715, c = 7.040 Å), and is 6.9 Å thick, with its lowest 44% of atoms held and Ni outermost. In rev-vdW-DF2 it had the lowest surface energy, by only 1 to 3%, of 57 endings of 9 low-index faces that aren't polar, each in its smallest cell, at chemical potentials midway between those of the film's equilibria with its two neighbouring solids. In rev-vdW-DF2's tests of this slab with Cl, CO and an adatom, a finer k-mesh than the energies' moved an energy of adsorption by up to 0.007 eV (0.5%), a wider cell (where the site was the same) by 0.009 eV (0.7%), and more held layers by 0.07 eV (5.0%), where the percentages are of those energies' mean size. The film is taken to be this form of the crystal, though it may grow in another, or be amorphous.", "method": "Plane-wave PAW DFT in our DFT code. rev-vdW-DF2 made the structures and vibrations, from starts that learned potentials proposed, and r²SCAN+rVV10, optB88-vdW and RPBE are single points on those structures. optB88-vdW is close kin to rev-vdW-DF2, so their agreement shows little. RPBE has no dispersion, so it binds large fragments too weakly, to the slab and to each other. A star marks what is adsorbed. Energies are electronic, with no zero-point energy unless they say so. PET-MAD ran with D3 dispersion. The slab is Ni48Si24, with its lowest 32 atoms held, in a cell of 1.05 nm² by 25 Å, with a dipole correction. Its k-mesh is 2×2 shifted for structures and 3×3 for energies, which are extrapolated from a Gaussian smearing of 0.2 eV. Each energy had a search for lower electronic states. rev-vdW-DF2's also tested for a magnet, and the other methods have spin only where it found one. In a bond or a structure the slab's atoms are marked (s) and the layer's (l), and z is from the slab's highest atom under the layer alone. Atoms count as bonded within 1.22 times the sum of their covalent radii plus 0.1 Å, and hollows of different stacking aren't told apart. Wavenumbers are with the slab held still, so by the reduced mass the stretch of a bond to one of its atoms is too low, by up to about half where that atom is much the lighter. The layer is held still too, so the stretch of a heavy atom's bond to one of its light atoms can be several times too low. The layer's copies are spectators, and whatever the equation names is added to them. Every structure has that same count, which stay whole on the slab but are arranged anew, and its energy is taken against the layer alone, as its own search arranged it, which needn't be the lowest way. What is added can squeeze the spectators into the rest of a small cell, which can cost more than on a wide face at this coverage. Only a metal atom that is added, bare or in a complex, may bond to spectators, and not if one of its ligands is their like. Any other bond to one counts as another species, and so as another step. Whether such a layer would form, or last at a process's temperature, isn't tested here. Each reactant and product is at its lowest found, in a cell of its own with the whole layer. But Ni(CH2CHCH2)(Cp)* was sought by landing the free molecule, so a lower form may lie behind a barrier. A path may pass through such a form, and the values still count from the given one.", "the_layer_alone_in_rev-vdW-DF2": {"copies_by_their_bonds": {"N to 1 Ni and 1 Si": 3}, "it_rebuilds_the_face": "It moves atoms of the slab by up to about 0.8 Å."}, "search": "The learned potential PET-MAD began 32 scans, tried tops in 80 further arrangements of the spectators, and refined the lowest. DFT tried 3 of its lowest paths, and a lower one may exist. Moves between sites, of the spectators too, are taken to be faster than the step.", "known_errors": ["Against 15 barriers of small molecules on Ru, Rh, Ir and NiAl, derived from measurements (three are those of functionals that match molecular beams, one of them RPBE), the mean absolute error was 0.41 eV (46% of the mean size) in rev-vdW-DF2, 0.50 (55%) in r²SCAN+rVV10, 0.35 (39%) in optB88-vdW and 0.16 (18%) in RPBE. On average rev-vdW-DF2 put the 7 from the gas 0.56 eV (77%) too low, the 5 splittings on the surface 0.29 eV (31%) too low and the 3 recombinations 0.28 eV (22%) too high. In rev-vdW-DF2, 29 differences between them of over 0.2 eV (0.87 on average) were 58% off, and 86% had the right sign. So rev-vdW-DF2 missed our pass mark (0.2 eV and 25%, with differences under 50% off and 85% right in sign). RPBE met it. Trends between faces are barely tested. No measured case had a halogen, a precursor or a large ligand, or was on Mo or a silicide.", "In all 26 whole reactions that were checked against tabulated enthalpies (of metal halides, carbonyls and RuO₄), all four methods put the way from the gaseous precursor to the film too far uphill, by a mean 1.6 to 1.9 eV a molecule (47% to 57% of the mean size). Their spread doesn't show this error, and how it's shared among the steps is unknown.", "That check is of clean faces. Among spectators only two values were checked, water's binding among O on Ru and CO's barrier to burning among O on Rh (with 0.44 of a layer, against the measured 0.5), and the mean absolute error was 0.18 eV (20% of the mean size) in rev-vdW-DF2, 0.33 (37%) in r²SCAN+rVV10, 0.18 (21%) in optB88-vdW and 0.27 (30%) in RPBE. These are too few for a pass.", "A lower arrangement may exist. A fragment that is no step's reactant has seldom had such a start.", "Of 161 random states and tops on covered faces, a search twice as long from another seed found one lower by over 0.1 eV for 29 (18%), by 1.12 eV at most, and only a higher one for 25. It found one for 1 of the 2 that had none.", "In 14 random cases with no spin in the narrower cells, VASP's r²SCAN+rVV10 gave the saddles' heights over their two ends within 0.008 eV of this program's on average (1.0% of their mean size), and 0.04 eV at worst."], "outcome": "The top is a saddle that was converged on DFT's forces, with a negative curvature along its mode. DFT relaxations from its two sides gave the structures before and after it. Those could stop at 0.05 eV/Å, so either may be a shelf and no true minimum.", "top_above_the_reactants_eV": {"covered": {"rev-vdW-DF2": 1.01, "r²SCAN+rVV10": 1.02, "optB88-vdW": 0.99, "RPBE": 0.88, "range": "0.14 eV, 14% of their mean size (0.03 eV without RPBE)"}, "clean": {"rev-vdW-DF2": 0.27, "r²SCAN+rVV10": 0.26, "optB88-vdW": 0.28, "RPBE": 0.19}}, "top_above_the_free_molecule_eV": {"covered": {"rev-vdW-DF2": -0.32, "r²SCAN+rVV10": -0.58, "optB88-vdW": -0.22, "RPBE": 2.36, "range": "2.94 eV, 338% of their mean size (0.36 eV without RPBE)", "signs": "differ, but only by RPBE's"}, "clean": {"rev-vdW-DF2": -2.98, "r²SCAN+rVV10": -3.3, "optB88-vdW": -2.82, "RPBE": -1.1}}, "rise_of_the_top_from_the_clean_face_eV": {"rev-vdW-DF2": 2.66, "r²SCAN+rVV10": 2.72, "optB88-vdW": 2.6, "RPBE": 3.47, "range": "0.87 eV, 30% of their mean size (0.12 eV without RPBE)", "signs": "agree"}, "entrance": "PET-MAD pressed the molecule through the layer onto the slab and lifted it off in several ways, and DFT relaxed only the highest point of the lowest one or two, with the height of its centre held and springs that keep its bonds from stretching far, which can raise it. A point whose layer then moved by over 0.8 Å is passed over, so the easiest way in may be lower. It lay 5.7 Å from the slab, and at -0.21 eV against the free molecule in rev-vdW-DF2. So no clear barrier over the gas was seen, but the potential may hide one further in. The layer moved by up to 0.3 Å in that relaxation, so a point further in may lie higher.", "rates": {"about": "By transition-state theory, at kT/h over the highest in free energy of the top and the two sides, with no tunnelling, diffusion or count of equivalent paths. Where two fragments meet, a constant is per site, and is to be multiplied by both coverages. The adsorbate's atoms vibrate harmonically on a rigid slab, with imaginary modes and those under 50 cm⁻¹ raised to that, which understates the entropy of what is loosely bound. They leave out the layer's own vibrations and the entropy of its arrangements. The products apart have no energy here, so no rise to them is counted.", "°C": [200, 300, 400], "forward": {"rev-vdW-DF2_zero_point_change_to_the_top_eV": 0.0, "rev-vdW-DF2_prefactor_over_the_top_at_300_°C_per_s": "1.1e+13", "log10_rate_constant_per_s": {"rev-vdW-DF2": [2.2, 4.1, 5.5], "r²SCAN+rVV10": [2.0, 4.0, 5.4], "optB88-vdW": [2.4, 4.3, 5.6], "RPBE": [3.6, 5.3, 6.5], "range": [1.6, 1.3, 1.1], "range_without_RPBE": [0.4, 0.3, 0.2]}}, "from_the_gas": {"about": "Of an ideal gas that is trapped at every collision, and then either leaves or takes this step, on 15 sites a nm². It assumes a free way to where the path begins, which may be a ready hole in the layer, so the real chance may be orders of magnitude lower.", "collisions_per_site_and_s_at_10_Pa": [6300.0, 5700.0, 5300.0], "log10_chance_per_collision_if_the_way_in_is_free": {"rev-vdW-DF2": [-3.8, -4.2, -4.5], "r²SCAN+rVV10": [-1.1, -2.0, -2.6], "optB88-vdW": [-4.9, -5.1, -5.2], "RPBE": [-32.3, -27.8, -24.6], "range": [31.2, 25.8, 22.0], "range_without_RPBE": [3.8, 3.1, 2.6]}}}, "in_rev-vdW-DF2": {"apart": {"Ni(CH2CHCH2)(Cp)*": "Ni to 4 Ni and 2 Si; C to 2 Ni; C to 1 Ni (×5)"}, "along_the_path": {"before": {"eV_against_the_top_on_the_structures_mesh": -0.32, "parting_Ni1–C14_Å": 2.02, "bonded": "Ni to 3 Ni and 2 Si; C to 1 Ni and 1 Si; C to 1 Ni (×4)"}, "top": {"eV_against_the_top_on_the_structures_mesh": 0.0, "parting_Ni1–C14_Å": 2.99, "bonded": "Ni to 3 Ni and 3 Si; C to 1 Ni and 1 Si; C to 1 Ni (×3)"}, "after": {"eV_against_the_top_on_the_structures_mesh": -0.05, "parting_Ni1–C14_Å": 3.14, "bonded": "Ni to 3 Ni and 2 Si; C to 1 Si; C to 1 Ni (×3)"}}, "at_the_top": {"bonds_to_the_slab_Å": {"Ni1–Si(s)": [2.36, 2.52, 2.77], "Ni1–Ni(s)": [2.43, 2.5, 2.57], "C2–Si(s)": [2.1], "C2–Ni(s)": [2.3], "C10–Ni(s)": [2.09], "C12–Ni(s)": [2.11], "C18–Ni(s)": [2.08]}, "own_bonds_Å": {"Ni1–C5": 2.07, "C2–C5": 1.47, "Ni1–C7": 2.07, "C5–C7": 1.39, "C10–C12": 1.43, "C12–C14": 1.41, "C14–C16": 1.41, "C10–C18": 1.49, "C16–C18": 1.43}, "bader_charge_e": -0.74, "bader_charges_e": {"Ni1": 0.14, "C2": -0.51, "C5": -0.1, "C7": -0.13, "C10": -0.12, "C12": -0.12, "C14": -0.06, "C16": -0.1, "C18": -0.13}, "work_function_eV": {"the_layer_alone": 3.64, "with_it": 3.79}, "wavenumbers_cm-1": "75i 112 119 124 149 157 173 219 238 255 286 291 306 347 399 482 496 561 583 667 712 736 742 772 790 822 827 894 918 933 951 1005 1009 1027 1060 1076 1103 1149 1240 1275 1288 1331 1343 1389 1402 1409 1499 2867 2953 3041 3092 3095 3103 3114 3179 3186 3198", "to_the_nearest_spectators_Å": ["H3–H(l) 1.89", "H19–H(l) 1.96", "H8–H(l) 2.21"], "structure_Å": "Ni1 0.00 0.00 0.38; C2 -1.56 1.69 1.11; H3 -1.66 2.78 1.23; H4 -2.60 1.32 1.14; C5 -0.72 0.96 2.07; H6 -1.28 0.38 2.80; C7 0.66 0.86 2.14; H8 1.07 0.23 2.94; H9 1.35 1.55 1.68; C10 -2.53 -3.78 1.70; H11 -2.87 -4.79 1.96; C12 -1.23 -3.29 2.00; H13 -0.35 -3.87 2.24; C14 -1.31 -1.91 2.26; H15 -0.46 -1.34 2.60; C16 -2.66 -1.49 2.16; H17 -3.07 -0.53 2.48; C18 -3.46 -2.61 1.78; H19 -4.48 -2.71 2.14; Ni(s) -0.17 -0.05 -2.04; Si(s) -1.71 -1.69 -0.99; Si(s) 2.07 -0.44 -0.67; Si(s) -0.63 2.19 -0.70; Ni(s) 0.48 -2.14 -0.83; Ni(s) -2.26 0.51 -0.74; Ni(s) -1.37 -3.87 -0.03; Ni(s) -3.78 -1.48 0.06; H(l) -1.26 4.41 2.10; H(l) -5.20 -4.48 2.55; H(l) 3.05 -0.53 2.32"}}, "notes": ["Ni(CH2CHCH2)(Cp)* is bound differently on the clean face (Ni to 3 Ni and 2 Si; C to 2 Ni; C to 1 Ni (×5)), so the two faces' values are of unlike states.", "In RPBE the reactant lies above the free molecule at this structure, so barriers and rates from that state mean little there."], "doubts": ["Some of these results are doubtful; see the notes after them."], "notes_on_the_results": {"doubts": ["Ni(CH2CHCH2)(Cp)* has a ring that lies on the surface, and holds its Ni by only one carbon, so it's well on the way to splitting.", "Ni(CH2CHCH2)(Cp)* on the clean face has a ring that lies on the slab, and holds its Ni by only one carbon, so it's well on the way to splitting."]}, "run_times": ["a search for a fragment's layers with the learned potential PET-MAD (144 atoms): 4,009 s on 16 vCPUs (AMD EPYC).", "anneals by molecular dynamics, and relaxations with a learned potential, and not DFT (99 atoms): 68 s on one shared H100.", "relaxations with a learned potential, and not DFT (99 atoms): 1 s on one shared H100.", "rev-vdW-DF2 relaxation of a slab in our DFT code, 5 runs (99 atoms): 47 to 385 s each on 16 vCPUs (AMD EPYC, Intel Xeon).", "rev-vdW-DF2 single point on a slab in our DFT code, with a search for lower electronic states, 3 runs (99 to 118 atoms): 27 to 485 s each on 16 vCPUs (AMD EPYC, Intel Xeon).", "a search for a fragment's poses with the learned potential PET-MAD (91 atoms): 1,487 s on 16 vCPUs (AMD EPYC).", "a search for a step's saddles with the learned potential PET-MAD, 2 runs (91 to 118 atoms): 764 to 2,889 s each on 16 vCPUs (AMD EPYC, Intel Xeon).", "a search for a fragment's poses among spectators with the learned potential PET-MAD (118 atoms): 2,379 s on 16 vCPUs (AMD EPYC).", "rev-vdW-DF2 search for a saddle and its ends in our DFT code, with the learned potential PET-MAD choosing the steps (118 atoms): 565 s on 16 vCPUs (AMD EPYC).", "r²SCAN+rVV10 single point on a slab in our DFT code, with a search for lower electronic states, 2 runs (99 to 118 atoms): 137 to 384 s each on 16 vCPUs (AMD EPYC, Intel Xeon).", "optB88-vdW single point on a slab in our DFT code, with a search for lower electronic states, 2 runs (99 to 118 atoms): 55 to 60 s each on 16 vCPUs (AMD EPYC).", "RPBE single point on a slab in our DFT code, with a search for lower electronic states, 2 runs (99 to 118 atoms): 34 to 66 s each on 16 vCPUs (AMD EPYC, Intel Xeon).", "rev-vdW-DF2 force constants of an adsorbate by finite differences in our DFT code, 4 runs (118 atoms): 353 to 959 s each on 16 vCPUs (AMD EPYC, Intel Xeon)."]}